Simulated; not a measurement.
{"material": "Pd(111) on MgF₂(100) (rutile structure)", "family": "metal films on oxides and halides", "design": {"metal": "Pd(111)", "substrate": "MgF2(100)"}, "interface": "Pd(111) on MgF₂(100) (rutile structure)", "metal_structure": "fcc", "model": "A clean film on a clean face, at 0 K. It is strained to a common cell with at least six of its atoms to a layer, and never to a smaller one or a multiple of that, even where the two lattices match, so it usually meets the face at many different sites. The work of adhesion is the work to part them, or twice the metal's surface energy if that is less. The contact angle follows from it by the Young–Dupré equation.", "method": "r²SCAN+rVV10 with PAW at 450 eV, in the DFT code. The learned potential PET-MAD searched for the face's reconstruction and the film's placing, and DFT relaxed the lowest that it found, with the ceramic's lower half held and the film's outer layers rigid. There is no dipole correction. Each material's crystal and surface energy, and an insulator's band edges, were calculated once beforehand, and aren't among this design's timed runs.", "check_against_measurements": {"summary": "The work of adhesion was compared with published wetting, mostly read at second hand (Harding 1970, Ogino 1973, Li 1992, Gladkikh 2015, and others). Nearly all is of liquid drops, whose works were divided by 0.78, the median ratio of the liquids' measured tensions to the calculated surface energies. On 46 pairs, changes were 0.73 J/m² off, against 0.84 for predicting none, but changes of substrate alone were no better than predicting none, and Fe, Co and Ni on silica came out about 1 J/m² too low. So the least change is supported only for a change of metal. A single contact angle, fitted to all pairs, does better, at 0.60. Pairs that reacted in the laboratory were left out, though some are allowed here, such as Ti on MgO. The angle was not scored, and the height and the barrier are unchecked. Three pairs that were found later, on Y₂O₃ and BaTiO₃, were missed by 0.4 to 0.6 J/m², and leave those figures nearly as they are. Only 16 of the listed crystals were compared, so the rest are unchecked, as are films of Sb, Bi and compounds.", "properties": {"work of adhesion": {"bar": "missed, with an error in a change of 0.73 J/m² where at most 0.45 was allowed, and 73% of signs right where 80% were needed", "least_change_taken_as_resolved": "0.8 J/m²"}}, "failed": {"a work of adhesion's change between two substrates": "an error in a change of 0.68 J/m², against a bar of 0.45 and 0.60 for predicting no change"}}, "known_limit": "The work to part is the strained film's, while the metal's surface energy is the unstrained one. The contact angle, the cap on the work of adhesion and any interface energy therefore mix the two, and may be biased where the strain changes the film's area by over 5%, as it does in this cell. The size of that bias wasn't calculated.", "work_of_adhesion_J_per_m2": 0.44, "work_to_part_J_per_m2": 0.44, "work_to_part_before_sides_relax_J_per_m2": 0.48, "work_to_part_by_PET_MAD_J_per_m2": 0.24, "given_back_as_sides_relax_J_per_m2": {"film": 0.0, "ceramic": 0.04}, "contact_angle_degrees": 140, "metal_surface_energy_J_per_m2": 1.89, "ceramic_surface_energy_mean_of_both_faces_J_per_m2": 1.01, "first_layer_above_highest_ceramic_atom_angstrom": 2.39, "first_layer_to_nearest_ceramic_atom": {"Pd–F": {"least_angstrom": 2.48, "mean_angstrom": 2.87, "film_atoms": 10, "film_atoms_near_the_least": 5, "near_means_within_angstrom": 0.35}, "Pd–Mg": {"least_angstrom": 3.29, "mean_angstrom": 3.62, "film_atoms": 10, "film_atoms_near_the_least": 5, "near_means_within_angstrom": 0.35}}, "in_the_top_angstrom_of_a_cell_of_the_bare_face": "1 F and 1 Mg", "area_angstrom2": 69.9, "film_principal_strains": [0.0488, 0.0169], "angle_as_laid_between_film_shortest_in_plane_bond_and_face_shortest_repeat_degrees": 18.6, "k_mesh": [4, 3, 1], "electron_barrier_with_HSE06_edges_eV": 3.19, "ceramic_HSE06_gap_on_its_mesh_eV": 9.54, "barrier_range_over_the_middle_atoms_eV": 0.07, "barrier_definition": "The bulk's HSE06 conduction edge, lined up on the electrostatic potential at the slab's middle atoms, less the slab's r²SCAN+rVV10 Fermi level. The range is the span of those atoms' line-ups. That span is between single sites of a thin, relaxed slab, and isn't the mean's error. In 173 test designs the innermost atoms alone moved the mean by at most about 0.25 eV.", "bulk_HSE06_and_r2SCAN_edges_seconds_on_16_CPUs": 7, "structure_relaxed_by_PET_MAD": {"cell_angstrom": [[-4.604, -6.076, 0.0], [9.209, -3.038, 0.0], [0.0, 0.0, 28.819]], "elements": ["F", "F", "F", "F", "F", "Mg", "Mg", "Mg", "Mg", "Mg", "F", "F", "F", "F", "F", "F", "F", "F", "F", "F", "Mg", "Mg", "Mg", "Mg", "Mg", "F", "F", "F", "F", "F", "F", "F", "F", "F", "F", "Mg", "Mg", "Mg", "Mg", "Mg", "F", "F", "F", "F", "F", "F", "F", "F", "F", "F", "Mg", "Mg", "Mg", "Mg", "Mg", "F", "F", "F", "F", "F", "Pd", "Pd", "Pd", "Pd", "Pd", "Pd", "Pd", "Pd", "Pd", "Pd", "Pd", "Pd", "Pd", "Pd", "Pd", "Pd", "Pd", "Pd", "Pd", "Pd", "Pd", "Pd", "Pd", "Pd", "Pd", "Pd", "Pd", "Pd", "Pd", "Pd", "Pd", "Pd", "Pd", "Pd", "Pd", "Pd", "Pd", "Pd", "Pd", "Pd"], "positions_angstrom": [[1.627, -6.079, 5.5], [-2.977, -6.079, 5.5], [1.627, -3.041, 5.5], [6.231, -6.079, 5.5], [6.231, -3.041, 5.5], [2.238, -4.56, 6.459], [-2.367, -4.56, 6.459], [2.238, -1.522, 6.459], [6.842, -4.56, 6.459], [2.238, -7.598, 6.459], [3.306, -6.078, 7.314], [-1.298, -6.078, 7.314], [3.306, -3.04, 7.314], [-1.298, -3.04, 7.314], [7.91, -3.04, 7.314], [0.943, -4.559, 7.907], [5.547, -7.597, 7.907], [0.943, -1.52, 7.907], [5.547, -4.559, 7.907], [0.943, -7.597, 7.907], [4.606, -6.077, 8.783], [0.001, -6.077, 8.783], [4.606, -3.039, 8.783], [0.001, -3.039, 8.783], [0.001, -0.001, 8.783], [3.696, -4.557, 9.692], [-0.908, -4.557, 9.692], [3.696, -1.519, 9.692], [-0.908, -1.519, 9.692], [3.696, -7.596, 9.692], [1.364, -6.078, 10.243], [-3.235, -6.078, 10.239], [1.364, -3.042, 10.242], [5.975, -6.076, 10.237], [5.969, -3.038, 10.244], [2.31, -4.56, 11.103], [-2.282, -4.557, 11.094], [2.316, -1.522, 11.097], [6.922, -4.557, 11.095], [2.312, -7.594, 11.102], [3.276, -6.079, 11.965], [-1.331, -6.08, 11.971], [3.274, -3.044, 11.96], [-1.327, -3.035, 11.966], [7.879, -3.036, 11.964], [1.035, -4.564, 12.641], [5.645, -7.59, 12.604], [1.042, -1.522, 12.624], [5.649, -4.559, 12.627], [1.04, -7.596, 12.64], [4.576, -6.074, 13.402], [-0.051, -6.082, 13.433], [4.565, -3.05, 13.402], [-0.039, -3.037, 13.418], [9.186, -3.029, 13.391], [3.82, -4.57, 14.327], [-0.806, -4.548, 14.33], [3.815, -1.548, 14.33], [-0.758, -1.496, 14.333], [3.869, -7.593, 14.339], [6.632, -9.368, 16.721], [7.568, -6.643, 16.716], [3.882, -9.989, 16.723], [9.43, -8.753, 16.735], [5.732, -12.108, 16.727], [11.232, -10.907, 16.702], [12.16, -8.157, 16.7], [8.474, -11.471, 16.73], [14.023, -10.285, 16.719], [10.329, -13.628, 16.713], [5.474, -10.491, 18.918], [6.384, -7.755, 18.908], [2.7, -11.11, 18.908], [8.236, -9.875, 18.926], [9.159, -7.145, 18.925], [10.076, -12.007, 18.908], [11.009, -9.272, 18.899], [7.324, -12.617, 18.912], [12.832, -11.42, 18.908], [13.759, -8.674, 18.911], [4.288, -11.611, 21.072], [5.209, -8.877, 21.072], [6.13, -6.143, 21.072], [7.051, -11.004, 21.072], [7.972, -8.269, 21.072], [8.893, -13.13, 21.072], [9.814, -10.396, 21.072], [10.734, -7.662, 21.072], [11.655, -12.523, 21.072], [12.576, -9.788, 21.072], [6.744, -9.383, 23.319], [7.665, -6.649, 23.319], [3.982, -9.991, 23.319], [9.507, -8.776, 23.319], [5.823, -12.118, 23.319], [11.348, -10.902, 23.319], [12.269, -8.168, 23.319], [8.586, -11.51, 23.319], [14.111, -10.295, 23.319], [10.428, -13.637, 23.319]]}, "structure_relaxed_by_DFT": {"cell_angstrom": [[-4.604, -6.076, 0.0], [9.209, -3.038, 0.0], [0.0, 0.0, 28.819]], "elements": ["F", "F", "F", "F", "F", "Mg", "Mg", "Mg", "Mg", "Mg", "F", "F", "F", "F", "F", "F", "F", "F", "F", "F", "Mg", "Mg", "Mg", "Mg", "Mg", "F", "F", "F", "F", "F", "F", "F", "F", "F", "F", "Mg", "Mg", "Mg", "Mg", "Mg", "F", "F", "F", "F", "F", "F", "F", "F", "F", "F", "Mg", "Mg", "Mg", "Mg", "Mg", "F", "F", "F", "F", "F", "Pd", "Pd", "Pd", "Pd", "Pd", "Pd", "Pd", "Pd", "Pd", "Pd", "Pd", "Pd", "Pd", "Pd", "Pd", "Pd", "Pd", "Pd", "Pd", "Pd", "Pd", "Pd", "Pd", "Pd", "Pd", "Pd", "Pd", "Pd", "Pd", "Pd", "Pd", "Pd", "Pd", "Pd", "Pd", "Pd", "Pd", "Pd", "Pd", "Pd"], "positions_angstrom": [[1.627, -6.079, 5.5], [-2.977, -6.079, 5.5], [1.627, -3.041, 5.5], [6.231, -6.079, 5.5], [6.231, -3.041, 5.5], [2.238, -4.56, 6.459], [-2.367, -4.56, 6.459], [2.238, -1.522, 6.459], [6.842, -4.56, 6.459], [2.238, -7.598, 6.459], [3.306, -6.078, 7.314], [-1.298, -6.078, 7.314], [3.306, -3.04, 7.314], [-1.298, -3.04, 7.314], [7.91, -3.04, 7.314], [0.943, -4.559, 7.907], [5.547, -7.597, 7.907], [0.943, -1.52, 7.907], [5.547, -4.559, 7.907], [0.943, -7.597, 7.907], [4.606, -6.077, 8.783], [0.001, -6.077, 8.783], [4.606, -3.039, 8.783], [0.001, -3.039, 8.783], [0.001, -0.001, 8.783], [3.696, -4.557, 9.692], [-0.908, -4.557, 9.692], [3.696, -1.519, 9.692], [-0.908, -1.519, 9.692], [3.696, -7.596, 9.692], [1.37, -6.077, 10.231], [-3.229, -6.076, 10.229], [1.371, -3.041, 10.23], [5.982, -6.076, 10.228], [5.976, -3.039, 10.231], [2.312, -4.56, 11.119], [-2.276, -4.556, 11.114], [2.318, -1.522, 11.112], [6.926, -4.557, 11.114], [2.313, -7.595, 11.115], [3.288, -6.08, 11.943], [-1.315, -6.083, 11.946], [3.29, -3.043, 11.939], [-1.308, -3.031, 11.948], [7.894, -3.034, 11.945], [1.036, -4.562, 12.642], [5.649, -7.59, 12.612], [1.043, -1.522, 12.626], [5.648, -4.559, 12.629], [1.038, -7.597, 12.635], [4.569, -6.076, 13.412], [-0.057, -6.08, 13.44], [4.561, -3.05, 13.415], [-0.041, -3.037, 13.441], [9.185, -3.031, 13.404], [3.753, -4.571, 14.266], [-0.884, -4.55, 14.256], [3.758, -1.545, 14.275], [-0.828, -1.493, 14.278], [3.811, -7.595, 14.289], [6.613, -9.371, 16.684], [7.552, -6.644, 16.678], [3.866, -9.983, 16.674], [9.41, -8.756, 16.705], [5.716, -12.11, 16.688], [11.216, -10.898, 16.669], [12.146, -8.152, 16.656], [8.458, -11.472, 16.681], [14.011, -10.274, 16.683], [10.321, -13.618, 16.685], [5.461, -10.49, 18.863], [6.382, -7.751, 18.861], [2.701, -11.104, 18.862], [8.226, -9.878, 18.873], [9.148, -7.144, 18.871], [10.064, -12.002, 18.857], [11.006, -9.269, 18.852], [7.32, -12.619, 18.861], [12.83, -11.417, 18.855], [13.753, -8.671, 18.86], [4.297, -11.614, 21.005], [5.218, -8.88, 21.005], [6.138, -6.145, 21.005], [7.059, -11.006, 21.005], [7.98, -8.272, 21.005], [8.901, -13.133, 21.005], [9.822, -10.399, 21.005], [10.743, -7.664, 21.005], [11.664, -12.526, 21.005], [12.584, -9.791, 21.005], [6.752, -9.386, 23.252], [7.673, -6.652, 23.252], [3.99, -9.994, 23.252], [9.515, -8.778, 23.252], [5.832, -12.12, 23.252], [11.357, -10.905, 23.252], [12.278, -8.171, 23.252], [8.594, -11.513, 23.252], [14.119, -10.298, 23.252], [10.436, -13.64, 23.252]]}, "run_times": ["search of a film's placings with PET-MAD (100 atoms): 41 s on 16 vCPUs (Intel Xeon).", "r²SCAN+rVV10 relaxation of a slab, 5 runs (40 to 100 atoms): 46 to 216 s each on 16 vCPUs (AMD EPYC, Intel Xeon).", "r²SCAN+rVV10 levels of a slab (100 atoms): 89 s on 16 vCPUs (AMD EPYC)."]}